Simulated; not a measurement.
{"formula": "RbGdMnSe3", "space_group": "Cmcm", "property": "Bader charges", "method": {"name": "r²SCAN+rVV10, with Bader's analysis of the density", "program": "our DFT code", "known_error": "In our tests on over 100 crystals, our DFT code's and VASP's mean charges of an element differed by 0.01 e in the median, and by about 0.3 e at most, in perchlorates, where our DFT code's match a calculation with all the electrons."}, "notes": ["A Bader charge is not an oxidation state: in a salt it's usually smaller, and in an alloy it also counts how the atoms share the space.", "Our own script averages the atoms' charges, and gives any maximum of the density on a bond between two like atoms of a non-metal or metalloid to those atoms.", "The remaining notes are on the crystal's structure and ground state.", "Without a U, the gap in r²SCAN+rVV10 of a compound with moments on an open d shell can be several times too narrow.", "r²SCAN+rVV10 can choose the wrong magnetic order, or give one to a crystal that really has none."], "caution": "The crystal's structure or ground state is in some doubt; see the notes after the results.", "structure": {"cell": {"a": 4.195, "b": 14.967, "c": 11.08}, "sites": [["Rb", "4c", 0, 0.2581, 0.25], ["Gd", "4a", 0, 0, 0], ["Mn", "4c", 0, 0.539, 0.25], ["Se", "4c", 0, 0.9409, 0.25], ["Se", "8f", 0, 0.374, 0.5597]], "relaxed_in": "r²SCAN+rVV10", "starting_structure": "a calculated one from the Open Quantum Materials Database"}, "values": {"mean_charges_e": {"Rb": 0.82, "Gd": 1.85, "Mn": 1.02, "Se": -1.23}, "mean_basin_volumes_Å3": {"Rb": 28.4, "Gd": 17.3, "Mn": 14.3, "Se": 38.0}}, "ground_state": {"method": "r²SCAN+rVV10", "program": "our DFT code", "energy_above_hull_meV_per_atom": 0, "magnetic_order": "antiferromagnetic"}, "notes_on_the_results": {"notes": ["The remaining notes are on the crystal's structure and ground state.", "In its magnetic order, a distortion shifts atoms by up to 0.01 Å, which is averaged out in the structure that is given."]}, "run_times": {"this_property": ["Our DFT code, r²SCAN+rVV10 single point with Bader charges (24 atoms, 60 k-points, spin-polarised): 3.8 min on 16 vCPUs (Intel Xeon)."]}}